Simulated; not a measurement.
{"formula": "Sc2MoGe2", "space_group": "P4/mbm", "property": "orbital make-up of the electronic states", "method": {"name": "r²SCAN, with Löwdin's projections of the states", "program": "our DFT code", "known_error": "In our tests on 61 crystals, our DFT code and VASP agreed within 0.05 eV on a centre and 1 point on a share nine times in ten, but another choice of orbitals often changes a share by 10 to 60% of itself, and typically moves a centre by 0.1 eV, or by 0.3 for an early metal's d and 0.7 for a metal's p."}, "notes": ["Our DFT code projects the states on free atoms' orbitals, made orthogonal by Löwdin's method, and our own script averages over energy, so counts and shares are approximate.", "A shell's centre is the mean energy of the middle 80% of its filled states, over all its element's atoms, and its marks are the means around their 10% and 90% points. Its count includes its share of the bonds, so a formally empty shell has one too.", "Energies are from the Fermi level, and states are counted down to −17 eV. A shell may have gaps between its marks, so its centre is a mean and needn't be a level. Weight in a distant band can pull a mark far out, and the centre too.", "Densities of states are of both spins, and are converged to about 5%, except beside narrow peaks and in dips. Those at the Fermi level are averaged over about 0.1 eV, so beside a steep edge they take in its tail.", "The rest of the states lies in shells that aren't named, such as most elements' outer s, or in no orbital, as between the atoms. Most metals' empty p shells aren't projected on, so their neighbours' counts and shares take in part of that weight.", "The d shell of Sc is wide enough to take in part of the neighbours' states, so its weight in the filled states and at the Fermi level can be too high."], "caution": "The crystal's structure or ground state is in some doubt; see the notes after the results.", "values": {"filled_shells": {"Sc 3d": {"electrons_per_atom": 1.9, "centre_eV": -1.9, "lower_mark_eV": -6.1, "upper_mark_eV": -0.5}, "Mo 4d": {"electrons_per_atom": 5.3, "centre_eV": -1.65, "lower_mark_eV": -4.1, "upper_mark_eV": -0.6}, "Ge 4s": {"electrons_per_atom": 1.3, "centre_eV": -8.96, "lower_mark_eV": -10.6, "upper_mark_eV": -5.9}, "Ge 4p": {"electrons_per_atom": 3.1, "centre_eV": -2.88, "lower_mark_eV": -5.5, "upper_mark_eV": -1.1}}, "states_at_the_fermi_level_per_eV_per_atom": 0.37, "mean_states_per_eV_per_atom_in_ranges_from_the_fermi_level": {"−1.5 to 0 eV": 0.82, "−0.3 to 0 eV": 0.32, "0 to 0.3 eV": 0.51, "0 to 1.5 eV": 0.5}, "shares_at_the_fermi_level_percent": {"Sc 3d": 42, "Mo 4d": 41, "Ge 4p": 6, "the rest": 11}, "states_at_the_fermi_level_per_eV_per_atom_of_its_element": {"Sc 3d": 0.39, "Mo 4d": 0.75, "Ge 4s": 0.002, "Ge 4p": 0.052}}, "structure": {"cell": {"a": 6.826, "c": 3.863}, "sites": [["Sc", "4g", 0.1739, 0.6739, 0], ["Mo", "2b", 0, 0, 0.5], ["Ge", "4h", 0.3674, 0.8674, 0.5]], "relaxed_in": "r²SCAN", "starting_structure": "a calculated one from the Alexandria database"}, "ground_state": {"method": "r²SCAN", "program": "our DFT code", "energy_above_hull_meV_per_atom": 61, "magnetic_order": "antiferromagnetic"}, "notes_on_the_results": {"notes": ["Within 1.5 eV of the Fermi level the density of states, per eV and atom and averaged over about 0.1 eV, is highest (1.26) at −1.10 eV. It stays above half of that from −1.53 to −0.48 eV, which reaches beyond those 1.5 eV. Within 1.5 eV of the Fermi level it is lowest (0.29) at −0.10 eV.", "The remaining notes are on the crystal's structure and ground state.", "Only some starts reach its moments, and DFT often gives such a metal moments that the real one lacks, so this one's may not be real."]}, "run_times": {"this_property": ["Our DFT code, r²SCAN single point with density of states (20 atoms, 5×5×5 k-mesh, 900-point k-mesh for the density of states, spin-polarised): 75 s on 16 vCPUs (AMD EPYC)."]}}